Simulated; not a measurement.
{"formula": "MgPtAg", "space_group": "C2/m", "property": "plasma frequency and Fermi velocity", "method": {"name": "r²SCAN", "program": "The DFT code and BoltzTraP2 26.3.1", "known_error": "In our tests on 28 metals, its plasma frequencies missed the measured ones by 13% in the median and were mostly too high, most of all in the magnets Fe and FeSn, at 1.7 and 2.6 times the measured."}, "notes": ["BoltzTraP2 interpolated the bands from 614 irreducible k-points. The sums over the Fermi surface are at 300 K, without spin–orbit coupling. The plasma frequency is Drude's, unscreened. All electrons are taken to have one mean free path λ, which isn't calculated. Correlations that make electrons heavier are left out."], "structure": {"cell": {"a": 14.449, "b": 2.953, "c": 4.687, "beta": 101.93}, "sites": [["Mg", "4i", 0.0773, 0, 0.2915], ["Pt", "4i", 0.4186, 0, 0.205], ["Ag", "4i", 0.249, 0, 0.7501]], "relaxed_in": "r²SCAN", "starting_structure": "a calculated one from the Alexandria database"}, "values": {"plasma_frequency_eV": 6.68, "rms_fermi_velocity_1e5_m_per_s": 9.92, "resistivity_times_mean_free_path_1e-16_ohm_m2": 11.4, "lowest_plasma_frequency_eV": 6.5, "highest_plasma_frequency_eV": 6.85, "resistivity_times_mean_free_path_along_best_axis_1e-16_ohm_m2": 10.6, "resistivity_times_mean_free_path_along_worst_axis_1e-16_ohm_m2": 12.5}, "ground_state": {"method": "r²SCAN", "program": "dft", "energy_above_hull_meV_per_atom": 106, "magnetic_order": "none"}, "notes_on_the_results": {"notes": ["The plasma frequency is 6.85 eV along b, 6.68 at 14° from the normal to the bc plane and 6.50 at 14° from c, with a root mean square of 6.68. On their own k-mesh, these sums have 0.28 states per eV and atom at the Fermi level.", "The resistivity times λ is 10.6 × 10⁻¹⁶ Ω m² along b, 11.3 at 6° from the normal to the bc plane and 12.5 at 6° from c, with a harmonic mean of 11.4."]}, "run_times": {"this_property": ["r²SCAN single point with band energies, 3 runs (6 atoms, 540 k-points): from 11 s (bands at 221 k-points) to 15 s (bands at 320 k-points) on 16 vCPUs, summing to 37 s.", "BoltzTraP2, band interpolation and Boltzmann transport, 2 runs (6 atoms, 5 bands): 14 s (614 irreducible k-points) and 17 s (221 irreducible k-points) on 4 vCPUs (Intel Xeon).", "Together these used 12 vCPU-minutes."]}}